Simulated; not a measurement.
{"formula": "ZnMnSiO4", "space_group": "Cmcm", "property": "relaxed structure and formation energy", "method": {"name": "r²SCAN+U (U = 1.7 eV on Mn)", "program": "dft", "known_error": "On oxides and halides with a U in our tests, it missed measured formation enthalpies by 0.03 eV per atom and volumes by 1% on average. Its competing phases and elements may have used one too. Put on one zero, their energies agreed within 0.13 meV per atom in nine of ten, but about one magnetic run in fifty ended in another state."}, "notes": ["A learned potential took the relaxation's first steps, and DFT finished it. No distortion of lower symmetry was looked for, except any that an order of spins or orbitals brings, so the crystal may be unstable against one.", "The hull is built from a list of measured and predicted phases of these elements, in the same method. Most of those were relaxed by a learned potential and then loosely by DFT, which in a few left the potential's cell as it was.", "The energies of the metals with a U, and of O₂, F₂ and Cl₂, each have a shift that is fitted to measured formation enthalpies.", "A label such as O1 counts that element's sites, in the structure's order.", "The formation energy is relative to hcp Zn, Mn's fitted energy, diamond Si and O₂'s fitted energy.", "Our list of phases has no other structure of this formula, so none was compared.", "In our tests on oxides of divalent Mn or Ni, the gap in r²SCAN with a U was mostly too narrow, by up to 1.8 eV.", "r²SCAN+U can choose the wrong magnetic order, or give one to a crystal that really has none."], "values": {"formation_energy_eV_per_atom": -2.41, "energy_above_hull_meV_per_atom": 28, "band_gap_eV": 2.29, "gap_is_direct": false, "least_direct_gap_eV": 2.34, "density_g_per_cm3": 4.6, "volume_Å3_per_atom": 10.96, "magnetic_order": "antiferromagnetic", "kind_of_order_is_decided_in_this_method": true, "net_moment_μB_per_formula_unit": 0.0, "dimensions_of_bonding": 3, "is_polar": false, "nearest_neighbours_Å": {"Si–O": 1.62, "Zn–O": 1.91, "Mn–O": 2.16}, "neighbours": {"Zn": "4 O (2 at 1.91 and 2 at 2.09 Å) [ZnO₄, with angles of 76, 109 and 132°]", "Mn": "6 O (2 at 2.16 and 4 at 2.22 Å) [MnO₆ octahedron]", "Si": "4 O (2 at 1.62 and 2 at 1.66 Å) [SiO₄ tetrahedron, angles 102 to 112°]", "O1": "1 Si at 1.62 Å, 1 Zn at 1.91 Å (Si–O–Zn 120°) and 1 Mn at 2.16 Å", "O2": "1 Si at 1.66 Å, 1 Zn at 2.09 Å and 2 Mn at 2.22 Å"}, "shortest_distances_of_other_pairs_Å": {"Zn–Si": 2.69, "Mn–Mn": 3.06, "Zn–Mn": 3.31, "Mn–Si": 3.46, "Si–Si": 3.97}, "lowest_mixture_of_other_formulas": [{"formula": "Mn2SiO4", "space_group": "Pnma", "share_of_atoms": 0.5, "formation_energy_eV_per_atom": -2.529, "structure_is_from": "the Materials Project"}, {"formula": "Zn2SiO4", "space_group": "R-3", "share_of_atoms": 0.5, "formation_energy_eV_per_atom": -2.347, "structure_is_from": "the Materials Project"}], "energy_above_that_mixture_meV_per_atom": 28}, "structure": {"cell": {"a": 5.738, "b": 8.728, "c": 6.126}, "sites": [["Zn", "4c", 0, 0.3364, 0.25], ["Mn", "4a", 0, 0, 0], ["Si", "4c", 0, 0.6446, 0.25], ["O", "8f", 0, 0.2467, 0.5349], ["O", "8g", 0.2237, 0.5247, 0.25]], "relaxed_in": "r²SCAN+U (U = 1.7 eV on Mn)", "before_relaxation": {"source": "a calculated one from the Alexandria database", "space_group": "Cmcm", "cell": {"a": 5.799, "b": 8.843, "c": 6.213}, "sites": [["Zn", "4c", 0, 0.337, 0.25], ["Mn", "4a", 0, 0, 0], ["Si", "4c", 0, 0.6449, 0.25], ["O", "8f", 0, 0.2465, 0.5357], ["O", "8g", 0.2244, 0.5256, 0.25]]}}, "notes_on_the_results": {"notes": ["Through its 4 O, Zn shares an edge with 1 Si, and corners with 6 Mn and 2 Si. Through its 6 O, Mn shares edges with 2 Mn, and corners with 6 Zn and 6 Si. Through its 4 O, Si shares an edge with 1 Zn, and corners with 2 Zn and 6 Mn.", "Occupations of the d shells' natural orbitals, out of 1 for each spin, with U = 1.7 eV on Mn: Mn, majority 1.00 × 3, 0.99 × 2 and minority 0.09, 0.08, 0.03 × 2, 0.02.", "The band gap is indirect, from the zone-boundary point k = (0, 1, 0) to Γ. The least direct gap lies at Γ. Here k is in the reciprocal axes of the conventional cell."]}, "run_times": {"relaxation_and_ground_state": ["The learned potential PET-OMat, first guess at the structure, which DFT may not use (14 atoms): 7 s on 4 vCPUs (Intel Xeon).", "r²SCAN+U single point, 9 runs (spin-polarised): from 9 s (14 atoms, 72 k-points, light settings) to 21 s (28 atoms, 30 k-points, light settings) on 4 vCPUs (AMD EPYC), summing to 2.0 min.", "r²SCAN+U single point, 5 runs (spin-polarised): from 8 s to 12 s (both of those: 28 atoms, 32 k-points, light settings) on 16 vCPUs (AMD EPYC), summing to 53 s.", "r²SCAN+U relaxation, 2 runs (14 atoms, spin-polarised, 5 steps): 9 s (60 k-points) and 26 s (294 k-points) on 16 vCPUs (AMD EPYC).", "r²SCAN+U single point with band energies, 2 runs (14 atoms, 294 k-points, spin-polarised): 15 s (bands at 10 k-points) and 18 s (bands at 130 k-points) on 16 vCPUs (AMD EPYC).", "Together these used 41 vCPU-minutes."]}}